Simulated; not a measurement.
{"formula": "VSb3(PO4)4", "space_group": "Pm", "property": "Bader charges", "method": {"name": "r²SCAN+U (U = 1 eV on V), with Bader's analysis of the density", "program": "our DFT code", "known_error": "In our tests on over 100 crystals, our DFT code's and VASP's mean charges of an element differed by 0.01 e in the median, and by about 0.3 e at most, in perchlorates, where our DFT code's match a calculation with all the electrons."}, "notes": ["Sites are numbered by element in the order of the structure's list, and are given only where an element's atoms differ by 0.05 e or more.", "A Bader charge is not an oxidation state: in a salt it's usually smaller, and in an alloy it also counts how the atoms share the space.", "Our own script averages the atoms' charges, and gives any maximum of the density on a bond between two like atoms of a non-metal or metalloid to those atoms.", "The values leave out spin–orbit coupling.", "The remaining notes are on the crystal's structure and ground state.", "In our tests on oxides, the gap in r²SCAN with a U missed measured ones by 0.5 eV on average, and was about as often too wide as too narrow.", "r²SCAN+U can choose the wrong magnetic order, or give one to a crystal that really has none."], "caution": "The crystal's structure or ground state is in some doubt; see the notes after the results.", "values": {"mean_charges_e": {"V": 2.06, "Sb": 2.14, "P": 3.87, "O": -1.5}, "charges_of_unlike_sites_e": {"O1": -1.47, "O2": -1.52, "O3": -1.5, "O4": -1.47, "O5": -1.49, "O6": -1.51, "O7": -1.54, "O8": -1.47, "O9": -1.49, "O10": -1.51, "O11": -1.51, "O12": -1.48}, "mean_basin_volumes_Å3": {"V": 9.4, "Sb": 17.5, "P": 2.8, "O": 15.5}}, "structure": {"cell": {"a": 4.961, "b": 6.55, "c": 9.985, "beta": 97.23}, "sites": [["V", "1a", 0.1024, 0, -0.009], ["Sb", "1a", 0.1972, 0, 0.4343], ["Sb", "1b", 0.6884, 0.5, 0.0966], ["Sb", "1b", 0.7885, 0.5, 0.5818], ["P", "1a", 0.711, 0, 0.1677], ["P", "1a", 0.7932, 0, 0.6722], ["P", "1b", 0.1305, 0.5, 0.8889], ["P", "1b", 0.1887, 0.5, 0.3622], ["O", "1a", 0.067, 0, 0.6106], ["O", "1a", 0.4039, 0, 0.1451], ["O", "1a", 0.8074, 0, 0.3192], ["O", "1a", 0.8794, 0, 0.8243], ["O", "1b", 0.1205, 0.5, 0.7338], ["O", "1b", 0.0698, 0.5, 0.2139], ["O", "1b", 0.494, 0.5, 0.3702], ["O", "1b", 0.8269, 0.5, 0.9183], ["O", "2c", 0.0762, 0.3197, 0.4422], ["O", "2c", 0.2699, 0.3046, 0.9494], ["O", "2c", 0.6273, 0.1888, 0.6245], ["O", "2c", 0.841, 0.1775, 0.0939]], "relaxed_in": "r²SCAN+U (U = 1 eV on V)", "starting_structure": "a calculated one from the Materials Project"}, "ground_state": {"method": "r²SCAN+U", "program": "our DFT code", "energy_above_hull_meV_per_atom": 88, "magnetic_order": "ferromagnetic", "kind_of_order_is_decided_in_this_method": false}, "notes_on_the_results": {"notes": ["The remaining notes are on the crystal's structure and ground state.", "The crystal's relaxation moved far from the starting structure.", "The magnetic order is undecided, since the lowest states are too close to rank with confidence."]}, "run_times": {"this_property": ["Our DFT code, r²SCAN+U single point with Bader charges (24 atoms, 140 k-points, spin-polarised): 79 s on 16 vCPUs (AMD EPYC)."]}}